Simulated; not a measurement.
{"formula": "Si2SeS3", "space_group": "Cm", "property": "point defect", "of": {"defect": "S vacancy", "site": ["S", "2a", 0.8865, 0, 0.1012]}, "method": {"name": "DD-RSH-CAM supercell at one k-point, with the atoms held where r²SCAN+rVV10 left them after a search in PBEsol, and corrected for its size", "program": "VASP 6.6.1, with our DFT code for the band gap and the permittivities, and pydefect 0.10.1 for the correction", "known_error": "Seven anion vacancies' levels were 0.2 eV from measured ones on average."}, "notes": ["Charges from +2 to −2 were calculated, in a supercell of 48 atoms whose images lie 11.2 Å apart. There, at one mean-value k-point, away from Γ, VASP relaxed 15 defect structures with PBEsol, and then, with r²SCAN+rVV10, the best at each charge that the defect held. A relaxation stops, often at its first step in the second functional, once it is predicted to gain under 4 meV more in the first or 8 meV in the second, and that gain is counted. One that runs out of steps may have up to 50 meV left. The size correction (after Kumagai and Oba) uses a static permittivity of 3.7 to 8.0 by axis. Of three sites it is on the one that is lowest at a charge of +2, by 0.05 and 0.26 eV in PBEsol. Its other charges were started only there, and on another site its levels may differ.", "VASP then ran DD-RSH-CAM on four of the defect's structures and on the perfect cell, with the atoms held. Those are the states that were stable in r²SCAN or might become so, and the hybrid hasn't tested any other charge. The valence-band top is the perfect cell's highest level, moved by r²SCAN's step from its k-point to the true top, and the gap of 4.5 eV is DD-RSH-CAM's by our DFT code. DD-RSH-CAM's share of exact exchange falls from 100% at short range to 24% at long range, which is the inverse of the crystal's electronic permittivity, and is half way between at 0.4 Å.", "The remaining notes are on the crystal's structure and ground state.", "The gap in r²SCAN+rVV10 is typically 20 to 30% too narrow, by our tests."], "structure": {"cell": {"a": 11.173, "b": 5.597, "c": 5.618, "beta": 119.97}, "sites": [["Si", "4b", 0, 0.2472, 0], ["Se", "2a", 0.3722, 0, 0.6461], ["S", "2a", 0.1181, 0, 0.9115], ["S", "2a", 0.6164, 0, 0.3186], ["S", "2a", 0.8865, 0, 0.1012]], "relaxed_in": "r²SCAN+rVV10", "starting_structure": "a calculated one from the Open Quantum Materials Database"}, "values": {"host_band_gap_eV": 4.46, "stable_charges": null, "transition_levels": [{"charges": "+2/0", "above_valence_band_eV": null, "below_conduction_band_eV": null}, {"charges": "0/-1", "above_valence_band_eV": null, "below_conduction_band_eV": null}]}, "ground_state": {"method": "r²SCAN+rVV10", "program": "our DFT code", "energy_above_hull_meV_per_atom": 13, "magnetic_order": "none"}, "notes_on_the_results": {"notes": ["As the Fermi level rises through the gap, the defect's charge seems to go from +2 to 0, then −1. (+2/0) isn't settled: at a charge of +1, no state was found that holds its electron, but with a calculated band mass of 0.86 free-electron masses that would be bound too tightly for a hydrogen-like model. Whatever that state's energy, the charges +2 and 0 cross 0.30 eV above the valence-band top and 4.16 eV below the conduction-band bottom. The charge of 0 may not be stable at all, since the state at a charge of +1 may lie lower. (0/−1) isn't settled, and came out 3.93 eV above the valence-band top and 0.53 eV below the conduction-band bottom.", "Counting from the valence-band top, the study from r²SCAN+rVV10's energies, in HSE06's gap of 3.5 eV, has (0/−1) at 3.19 eV. That puts (0/−1) 0.30 eV below HSE06's conduction-band bottom.", "At a charge of +2, its 2 nearest Si (at first 2.14 Å away) move about 0.4 Å outwards. At a charge of 0, its 2 nearest Si (at first 2.14 Å away) move by under 0.05 Å on average. At a charge of −1, with one unpaired electron and 68% of the atoms' spin on two Si and one Se, its 2 nearest Si (at first 2.14 Å away) move about 0.2 Å inwards."]}, "run_times": {"this_property": ["Our DFT code, r²SCAN DFPT permittivity and Born charges with their ground state (6 atoms, 4×4×4 k-mesh, further k-points of its own for the field's response): 12 s on 16 vCPUs (AMD EPYC).", "Our DFT code, RPA@r²SCAN dielectric matrix at one q-point with its ground state (6 atoms, 4 k-points, 635 empty bands, 150 eV screening cutoff): 9 s on 16 vCPUs (AMD EPYC).", "Our DFT code, DD-RSH-CAM single point (6 atoms, 4×4×4 k-mesh): 35 s on 16 vCPUs (AMD EPYC).", "Our DFT code, DD-RSH-CAM's screened stand-in single point with band energies (6 atoms, 4×4×4 k-mesh, bands at 2 k-points): 52 s on 16 vCPUs (AMD EPYC).", "Our DFT code, r²SCAN single point, 2 runs (6 atoms): 8 s (4×4×4 k-mesh) and 14 s (245 k-points) on 4 vCPUs (AMD EPYC).", "Our DFT code, r²SCAN single point with band energies, 4 runs (6 atoms): from 8 s (4×4×4 k-mesh, bands at 10 k-points) to 18 s (4×4×4 k-mesh, bands at 132 k-points) on 4 vCPUs (AMD EPYC), summing to 46 s.", "Our DFT code, HSE06 single point with band energies (6 atoms, 4×4×4 k-mesh, bands at 2 k-points): 34 s on 16 vCPUs (AMD EPYC).", "Our DFT code, r²SCAN DFPT Γ-point phonons, permittivity and Born charges with their ground state (6 atoms, 4×4×4 k-mesh, further k-points of its own for the field's response): 16 s on 16 vCPUs (AMD EPYC).", "pydefect, finite-size charge corrections, 18 runs: 2 to 3 s each on 4 vCPUs (Intel Xeon), summing to 37 s.", "Its runs, timed or not, include those on the perfect crystal, and the semilocal search for the defect's structures."]}}